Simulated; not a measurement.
{"formula": "CaPt3P", "space_group": "P4/nmm", "property": "relaxed structure and formation energy", "method": {"name": "r²SCAN", "program": "our DFT code", "known_error": "On compounds other than oxides and halides in our tests, it missed measured formation enthalpies by 0.06 eV per atom and volumes by 1.6% on average. Its competing phases and elements may have used any of our builds. Put on one zero, their energies agreed within 0.13 meV per atom in nine of ten, but about one magnetic run in fifty ended in another state."}, "notes": ["A learned potential took the relaxation's first steps, and DFT finished it. No distortion of lower symmetry was looked for, except any that an order of spins or orbitals brings, so the crystal may be unstable against one.", "The values with spin–orbit coupling rest on a further run, with no atom moved. All the others leave it out. In our tests on six compounds, our DFT code and VASP differed by 0.01 eV per atom on average in the coupling's effect on the formation energy.", "The hull is built from a list of measured and predicted phases of these elements, in the same method. Most of those were relaxed by a learned potential and then loosely by DFT, which in a few left the potential's cell as it was.", "In our tests the cohesive energies of 22 transition metals missed by 0.4 eV per atom on average, and a compound carries its elements' errors in proportion.", "The states at the Fermi level are averaged over about 0.1 eV.", "A label such as Pt1 counts that element's sites, in the structure's order.", "The formation energy is relative to fcc Ca, fcc Pt and black P (measured enthalpies usually start from red P or else from white P, which lies higher)."], "structure": {"origin_choice": 2, "cell": {"a": 5.693, "c": 5.431}, "sites": [["Ca", "2a", 0.75, 0.25, 0], ["Pt", "2c", 0.25, 0.25, 0.1369], ["Pt", "4e", 0, 0, 0.5], ["P", "2c", 0.25, 0.25, 0.7317]], "relaxed_in": "r²SCAN", "before_relaxation": {"source": "a calculated one from the Materials Cloud three-dimensional crystals database, as copied in the data set Massive Atomic Diversity", "space_group": "P4/nmm", "origin_choice": 2, "cell": {"a": 5.642, "c": 5.413}, "sites": [["Ca", "2a", 0.75, 0.25, 0], ["Pt", "2c", 0.25, 0.25, 0.1417], ["Pt", "4e", 0, 0, 0.5], ["P", "2c", 0.25, 0.25, 0.7357]]}}, "values": {"formation_energy_eV_per_atom": -0.967, "energy_above_hull_meV_per_atom": 0, "cohesive_energy_eV_per_atom": 5.47, "band_gap_eV": 0.0, "states_at_fermi_level_per_eV_per_atom": 0.46, "unenhanced_sommerfeld_coefficient_mJ_per_K2_per_mol_of_atoms": 1.07, "density_g_per_cm3": 12.38, "volume_Å3_per_atom": 17.6, "magnetic_order": "none", "formation_energy_with_spin_orbit_eV_per_atom": -0.928, "band_gap_with_spin_orbit_eV": 0.0, "states_at_fermi_level_with_spin_orbit_per_eV_per_atom": 0.47, "dimensions_of_bonding": 3, "is_polar": false, "nearest_neighbours_Å": {"Pt–P": 2.2, "Ca–Pt": 2.94}, "neighbours": {"Ca": "12 Pt (4 at 2.94 and 8 at 3.38 Å) and 4 P at 3.20 Å", "Pt1": "1 P at 2.20 Å, 4 Pt at 2.82 Å and 4 Ca at 2.94 Å", "Pt2": "2 P at 2.37 Å (180° apart), 6 Pt (2 at 2.82 and 4 at 2.85 Å) and 4 Ca at 3.38 Å", "P": "5 Pt (1 at 2.20 and 4 at 2.37 Å) and 4 Ca at 3.20 Å"}, "lowest_mixture_of_other_formulas": [{"formula": "Ca2Pt8P", "space_group": "Amm2", "share_of_atoms": 0.55, "formation_energy_eV_per_atom": -0.79, "structure_is_by_analogy": true}, {"formula": "Ca2Pt4P3", "space_group": "I-4m2", "share_of_atoms": 0.45, "formation_energy_eV_per_atom": -1.066, "structure_is_from": "OQMD"}], "energy_above_that_mixture_meV_per_atom": -53}, "measured": ["Measured: band gap 0 eV (antiperovskite-based tetragonal, a metal, no gap)."], "notes_on_the_results": {"notes": ["Through its 4 P, Ca shares edges with 4 Ca, and corners with 4 Ca (Ca–P–Ca 126°). That count leaves out Pt.", "An estimate puts this formula's other structure higher. It rests on a stored DFT result in VASP's r²SCAN, shifted by a fit to the scale of our DFT code's r²SCAN. Only the shift depends on a structure that a learned potential relaxed. The nearest is in space group I4mm, and is estimated to lie about 25 meV per atom higher.", "The relaxed crystal is itself among the listed phases, one built by analogy with a form of EuPt₃P.", "No lower state came from starting with parallel or opposed spins."]}, "run_times": {"relaxation_and_ground_state": ["Our DFT code, r²SCAN single point, 9 runs (10 atoms): from 7 s (180 k-points, light settings) to 21 s (180 k-points, spin-polarised, light settings) on 4 vCPUs (AMD EPYC), summing to 1.8 min.", "Our DFT code, r²SCAN single point, 4 runs (spin-polarised, light settings): from 7 s (20 atoms, 100 k-points) to 12 s (10 atoms, 180 k-points) on 16 vCPUs (AMD EPYC), summing to 36 s.", "Our DFT code, r²SCAN relaxation (10 atoms, 250 k-points, 4 steps): 8 s on 16 vCPUs (AMD EPYC).", "Our DFT code, r²SCAN single point with band energies (10 atoms, 250 k-points, bands at 138 k-points): 12 s on 16 vCPUs (AMD EPYC).", "Our DFT code, r²SCAN single point with density of states (10 atoms, 108 k-points, 864-point k-mesh for the density of states): 19 s on 4 vCPUs (AMD EPYC).", "Our DFT code, r²SCAN+SOC single point with density of states (10 atoms, 108 k-points, 864-point k-mesh for the density of states): 16 s on 16 vCPUs (AMD EPYC).", "Together these used 28 vCPU-minutes."]}}